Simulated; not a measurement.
{"formula": "Y2FeAlC", "space_group": "P4/mmm", "property": "altermagnetism and spin splitting", "method": {"name": "r²SCAN", "program": "dft", "known_error": "Its classing of a given order agreed with a second analysis for all 137 antiferromagnets in our tests, so it is as sure as the calculated order and structure."}, "notes": ["In the calculated order, spins are opposed in all of the Fe–Fe pairs at 3.76 Å and in none at 5.00 Å. The real crystal's pattern can be another.", "The remaining notes are on the crystal's structure and ground state.", "r²SCAN puts the magnetic metals Cr, Fe and Co too low in energy beside many of their compounds, so one that has been made can seem unstable, most of all where that element is among its competing phases.", "r²SCAN can give a metal moments that are too large, or that the real one lacks, and can choose the wrong order."], "values": {"is_altermagnet": false, "largest_spin_moment_within_a_sphere_μB": 2.04}, "structure": {"cell": {"a": 4.999, "c": 3.759}, "sites": [["Y", "2e", 0, 0.5, 0.5], ["Fe", "1a", 0, 0, 0], ["Al", "1c", 0.5, 0.5, 0], ["C", "1b", 0, 0, 0.5]], "relaxed_in": "r²SCAN", "starting_structure": "a calculated one from the Open Quantum Materials Database"}, "ground_state": {"method": "r²SCAN", "program": "dft", "energy_above_hull_meV_per_atom": 77, "magnetic_order": "antiferromagnetic"}, "notes_on_the_results": {"notes": ["It isn't an altermagnet, since a translation takes one spin's atoms to the other's, which makes the two spins' bands the same at every k-point. None of the orders that were searched is one."]}}